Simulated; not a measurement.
{"formula": "RbCoF3", "space_group": "Pm-3m", "property": "the optical frequencies, with the atoms that move in each", "method": {"name": "lattice dynamics at Γ, starting from the crystal as relaxed in r²SCAN+U (U = 2.3 eV on Co)", "program": "our DFT code", "run_in": "r²SCAN+U", "as_run": ["Our DFT code calculated the vibrations at Γ from displacements in r²SCAN+U, for the relaxed crystal, in its magnetic order and averaged over that order's domains."], "in_general": "The harmonic frequencies at the zone centre of the primitive cell are calculated in the ground state's own method and magnetic order, for a metal or an insulator. They leave out the longitudinal shift, anharmonicity and the rest of the zone, so they can't show that a crystal is stable. Against 15 or more crystals' measurements, r²SCAN's and HSE06's highest frequency was typically 2 or 3% off, more if soft. Our DFT code gives the force constants, or VASP the forces on displaced atoms, from which our own scripts take them. The scripts impose the crystal's symmetry and the acoustic sum rule, and find the modes."}, "structure": {"cell": {"a": 4.123}, "sites": [["Rb", "1a", 0, 0, 0], ["Co", "1b", 0.5, 0.5, 0.5], ["F", "3c", 0, 0.5, 0.5]], "relaxed_in": "r²SCAN+U (U = 2.3 eV on Co)", "starting_structure": "a calculated one from the Materials Cloud three-dimensional crystals database, as copied in the data set Massive Atomic Diversity"}, "values": {"lowest_optical_vibration_at_Γ_in_cm⁻¹": 125, "highest_vibration_at_Γ_without_the_longitudinal_shift_in_cm⁻¹": 391}, "notes_on_the_results": {"notes": ["Our DFT code calculated the vibrations at Γ from displacements in r²SCAN+U, for the relaxed crystal, in its magnetic order and averaged over that order's domains.", "Optical vibrations at Γ in cm⁻¹, each with the element that has the largest share of its kinetic energy: 125 (×3, 57% Rb), 194 (×3, 100% F), 228 (×3, 71% F), 391 (×3, 86% F). In a polar crystal these are the transverse frequencies.", "Each element's frequency in cm⁻¹, if one of its atoms moved in every primitive cell, all in step, with the other atoms held, as a root mean square over sites and directions: Rb 97, Co 201 and F 263. The root mean square of all the frequencies at Γ, with the three acoustic ones as zero, is 227 cm⁻¹."]}, "run_times": {"this_calculation": ["Our DFT code, r²SCAN+U finite-difference Γ-point phonons with their ground state (10 atoms, 4×4×4 k-mesh, spin-polarised): 3.7 min on 16 vCPUs (AMD EPYC)."]}}